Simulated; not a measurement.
{"formula": "AgBiMo2O8", "space_group": "I-4m2", "property": "piezoelectric response", "method": {"name": "r²SCAN, from the Berry phases and stresses of strained cells, the Born charges and the vibrations at Γ, at 0 K", "program": "dft", "known_error": "In our tests of r²SCAN on three crystals like wurtzite, d₃₃ was 2 to 20% from the measured one, and a soft crystal's coefficients, or those whose electrons' and atoms' parts largely cancel, can be much further off."}, "notes": ["The values leave out spin–orbit coupling.", "The remaining notes are on the crystal's structure and ground state.", "r²SCAN puts Cu's and Ag's filled d levels too high, so such a compound's gap is typically 0.8 to 1.5 eV too narrow, and can close.", "With spin–orbit coupling a gap in r²SCAN is usually too narrow, so it needn't be nearer the real one than the gap without."], "caution": "Some of these results are doubtful; see the notes after them.", "structure": {"cell": {"a": 7.449, "c": 6.644}, "sites": [["Ag", "2a", 0, 0, 0], ["Bi", "2c", 0, 0.5, 0.25], ["Mo", "2b", 0, 0, 0.5], ["Mo", "2d", 0, 0.5, 0.75], ["O", "8i", 0.1946, 0, 0.6519], ["O", "8i", 0.3165, 0, 0.0795]], "relaxed_in": "r²SCAN", "starting_structure": "a calculated one from the Alexandria database"}, "values": {"largest_longitudinal_e_C_per_m2": null, "largest_longitudinal_d_pC_per_N": null, "largest_shear_d_pC_per_N": null, "size_of_hydrostatic_d_pC_per_N": null, "largest_longitudinal_g_mV_m_per_N": null, "largest_thickness_coupling_k2_percent": null, "largest_shear_thickness_coupling_k2_percent": null, "largest_clamped_film_e31f_C_per_m2": null, "largest_harvesting_figure_GPa": null, "e_C_per_m2": null, "d_pC_per_N": null}, "ground_state": {"method": "r²SCAN", "program": "dft", "energy_above_hull_meV_per_atom": 61, "magnetic_order": "none"}, "notes_on_the_results": {"notes": ["No reliable coefficients were found. The lowest vibration at Γ has a frequency of 19i cm⁻¹, which is within its error of zero, so the calculation can't tell whether the crystal would distort. That vibration's kinetic energy is 46% Bi and 38% O.", "The remaining notes are on the crystal's structure and ground state.", "The crystal lies 61 meV per atom above another structure of this formula, one from OQMD in space group I-4."]}, "run_times": {"this_property": ["r²SCAN DFPT Γ-point phonons, permittivity and Born charges with their ground state (12 atoms, 5×5×5 k-mesh, further k-points of its own for the field's response): 58 s on 16 vCPUs (Intel Xeon)."]}}